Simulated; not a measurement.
{"formula": "Ba3BiRh2O9", "space_group": "P-3m1", "property": "magnetic ground state among collinear orders", "method": {"name": "r²SCAN", "program": "dft", "known_error": "On oxides and halides that come out as metals without a U in our tests, it told rightly whether a magnet has a net moment or is an antiferromagnet in 25 of 44, and gave moments to 32 of 38 that have no magnetic order. Its competing phases and elements may have used any of our builds. Put on one zero, their energies agreed within 0.13 meV per atom in nine of ten, but about one magnetic run in fifty ended in another state."}, "notes": ["The moments are spins alone, and a site's is that within a sphere whose radius is about 0.4 of its atom's shortest bond. That holds only a third to three quarters of a 4d or 5d ion's spin.", "A label such as O1 counts that element's sites, in the structure's order.", "The values with spin–orbit coupling rest on a further run, with no atom moved and the spins started along c. All the others leave it out.", "Without a U, r²SCAN can turn an insulating oxide or halide with moments into a metal.", "The magnetic orders were compared without spin–orbit coupling, which is strong on Rh, and can change which is lowest.", "r²SCAN can give a metal moments that are too large, or that the real one lacks, and can choose the wrong order."], "caution": "Some of these results are doubtful; see the notes after them.", "structure": {"cell": {"a": 5.854, "c": 7.206}, "sites": [["Ba", "1a", 0, 0, 0], ["Ba", "2d", "1/3", "2/3", 0.3252], ["Bi", "1b", 0, 0, 0.5], ["Rh", "2d", "1/3", "2/3", 0.8467], ["O", "3e", 0.5, 0, 0], ["O", "6i", 0.1779, 0.8221, 0.6835]], "relaxed_in": "r²SCAN", "starting_structure": "a calculated one from the Alexandria database"}, "values": {"magnetic_order": "ferromagnetic", "kind_of_order_is_decided_in_this_method": true, "net_moment_μB_per_formula_unit": 3.0, "magnetisation_T": 0.16, "site_moments_μB": {"Rh": 0.76, "O1": 0.24, "O2": 0.06}, "spin_polarisation_at_fermi_level_percent": -99, "with_spin_orbit": {"sizes_of_spin_moments_μB": {"Rh": 0.75, "O": {"from": 0.05, "to": 0.24}}, "net_spin_moment_μB_per_formula_unit": 2.96}, "without_it_on_the_same_k_points": {"sizes_of_spin_moments_μB": {"Rh": 0.75, "O": {"from": 0.05, "to": 0.24}}, "net_spin_moment_μB_per_formula_unit": 2.98}, "list_of_orders": [{"order": "parallel spins", "energy_meV_per_magnetic_atom": 0}, {"order": "spins opposed in none of the Rh–Rh pairs at 4.04 Å and all at 6.03 Å", "energy_meV_per_magnetic_atom": 9.8}, {"order": "spins opposed in 1/6 of the Rh–Rh pairs at 4.04 Å and 1/3 at 6.03 Å", "energy_meV_per_magnetic_atom": 27}, {"order": "spins opposed in 1/3 of the Rh–Rh pairs at 4.04 Å and 2/3 at 6.03 Å", "energy_meV_per_magnetic_atom": 45}, {"order": "spins opposed in all of the Rh–Rh pairs at 4.04 Å and none at 6.03 Å (0.4 μB on Rh)", "energy_meV_per_magnetic_atom": 203}]}, "ground_state": {"method": "r²SCAN", "program": "dft", "energy_above_hull_meV_per_atom": 48}, "notes_on_the_results": {"notes": ["By their coarse meshes of k-points, the list's energies can be several meV off.", "The polarisation is averaged over about 0.1 eV, and is negative since it favours the minority spin.", "The pairs that O bridges at over 140° are Rh–O–Rh at 4.04 Å (180°).", "This is the lowest state found from ten collinear starts. The list's distances and energies, per Rh, are from rougher runs with fewer k-points, on the structure relaxed from parallel spins. With the full k-points, and relaxed only where that promised a gain, the best other state lies 6.0 meV per Rh higher. The list leaves out further states, from +48 up.", "The Rh ions lie on a symmetry axis and, by a rough count from the net moment, may have their d level partly filled, and no run started from a Jahn–Teller distortion that alternates from ion to ion. So r²SCAN could have missed a gap that needs such a distortion, or an order of the orbitals or charges.", "The majority spin has a gap of 0.64 eV, with the Fermi level within 0.05 eV of its lower edge."]}}